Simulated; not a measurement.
{"formula": "Zr3Ni3Sb4", "space_group": "I-43d", "property": "Bader charges", "method": {"name": "r²SCAN, with Bader's analysis of the density", "program": "our DFT code", "known_error": "In our tests on over 100 crystals, our DFT code's and VASP's mean charges of an element differed by 0.01 e in the median, and by about 0.3 e at most, in perchlorates, where our DFT code's match a calculation with all the electrons."}, "notes": ["A Bader charge is not an oxidation state: in a salt it's usually smaller, and in an alloy it also counts how the atoms share the space.", "Our own script averages the atoms' charges, and gives any maximum of the density on a bond between two like atoms of a non-metal or metalloid to those atoms.", "The values leave out spin–orbit coupling."], "caution": "The crystal's structure or ground state is in some doubt; see the notes after the results.", "structure": {"cell": {"a": 9.093}, "sites": [["Zr", "12a", 0.375, 0, 0.25], ["Ni", "12b", 0.875, 0, 0.25], ["Sb", "16c", 0.0812, 0.0812, 0.0812]], "relaxed_in": "r²SCAN", "starting_structure": "a measured one from the Crystallography Open Database"}, "values": {"mean_charges_e": {"Zr": 1.6, "Ni": -0.8, "Sb": -0.6}, "mean_basin_volumes_Å3": {"Zr": 14.8, "Ni": 14.9, "Sb": 24.7}}, "ground_state": {"method": "r²SCAN", "program": "our DFT code", "energy_above_hull_meV_per_atom": 16, "magnetic_order": "none"}, "notes_on_the_results": {"notes": ["The remaining notes are on the crystal's structure and ground state.", "Without spin–orbit coupling, a narrow gap in r²SCAN of a compound of Sb, Te, Hg or Tl can be too wide as well as too narrow."]}, "run_times": {"this_property": ["Our DFT code, r²SCAN single point with Bader charges (20 atoms, 5×5×5 k-mesh): 74 s on 4 vCPUs (Intel Xeon)."]}}